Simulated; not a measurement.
{"formula": "MgZnO2", "space_group": "Pmc2_1", "property": "a dopant's or impurity's charge states, levels and formation energy", "of": {"defect": "interstitial Na"}, "series": ["Guests between the atoms in MgZnO2 (Pmc2_1)", "Na between the atoms in different crystals"], "results": {"r²SCAN": {"method": {"name": "r²SCAN supercell at one k-point, searched from several starting structures in PBEsol, corrected for its size, and set against HSE06's band edges, with the energies of the states that are stable or nearly so from a larger supercell of 160 atoms", "program": "VASP 6.6.1 for the supercells and the alignment of the band edges, and our DFT code for the host's permittivities, gap in HSE06 and competing phases, with our own scripts for the search, the relaxations and the size correction", "known_error": "As it's run here, against 10 measured levels of interstitials (all in Si or Ge), this method was 0.08 eV off on average, or 7% of the gap (18% at worst), where guessing mid-gap is 27% off. Any that it didn't find in the gap (2) count as at its edge. That passed our mark. The tests of the method as it's run here weren't blind: the calculation, and our rules for which values count, were refined after results on those cases had been seen, though nothing was fitted to them. Formation energies were checked only for 8 interstitial 3d metals in Si, and were 0.43 eV (16%) from measured ones on average, and mostly too low.", "formation_energies": "They are VASP's, all raised by 0.01 eV, which is our DFT code's difference from it on single points at a charge of +1, each with its own elements. That is because VASP's PAW files here are lighter."}, "values": {"host_band_gap_in_HSE06_eV": 3.87, "stable_charges": [1, 0], "transition_levels": [{"charges": "+1/0", "rests_on": "a hydrogen-like model with r²SCAN's band mass", "above_valence_band_eV": 3.78, "below_conduction_band_eV": 0.08, "kind": "shallow donor"}], "formation_energy_with_fermi_level_at_valence_band_top_eV": {"+1": -1.1, "0": 2.68}, "formation_energy_with_fermi_level_in_mid_gap_eV": 0.83, "growth_for_these_energies": {"favours_the_defect": "most", "chemical_potentials_from_elements_at_0_K_eV": {"Na": -0.66}, "in_equilibrium_with": ["the phases into which the crystal would decompose, in its place", "solid NaZn₁₃ from the Materials Project", "solid Na₂Zn₂O₃ from the Materials Project", "solid ZnO from the Materials Project"]}}, "bader_charges": {"method": "Bader's partition of r²SCAN's density in our DFT code, on VASP's structures and spins, in units of e. They are usually much smaller than formal charges.", "by_the_cell's_charge": {"+1": {"guest": 0.82, "nearest_neighbours": [{"element": "Mg", "count": 2, "mean_charge": 1.73, "in_the_perfect_crystal": 1.74}, {"element": "Zn", "count": 4, "mean_charge": 1.25, "in_the_perfect_crystal": 1.27}, {"element": "O", "count": 6, "mean_charge": -1.5, "in_the_perfect_crystal": -1.5}]}}}, "second_code": {"method": "Our DFT code repeated the stable states in r²SCAN as single points on VASP's structures and spins, with its own PAW files and its own energies of the elements. It then searched each for a lower electronic state, with the spin free and the atoms held. The structures, the band edges, any change in a larger supercell and any hydrogen-like estimate are taken from the first calculation, so those aren't checked.", "formation_energy_from_the_elements_in_mid_gap": {"VASP_eV": 0.17, "dft_eV": 0.18, "difference_as_percent": 2.9}, "search_by_charge": {"+1": "It found no state more than 0.05 eV lower."}}}, "HSE06": {"method": {"name": "HSE06 supercell at one k-point, with the atoms relaxed from where r²SCAN left them after a search in PBEsol, and corrected for its size, with r²SCAN's changes of energy in a larger supercell of 160 atoms", "program": "Our DFT code, after the semilocal runs in VASP 6.6.1, with our own scripts for the search, the relaxations and the size correction", "known_error": "As it's run here, against 9 measured levels of interstitials (all in Si or Ge), this method was 0.13 eV off on average, or 12% of the gap (28% at worst), where guessing mid-gap is 26% off. Any that it didn't find in the gap (2) count as at its edge. That missed our pass mark, since it lacked over a fifth of the levels. It gave no value for 1 more. The tests of the method as it's run here weren't blind: the calculation, and our rules for which values count, were refined after results on those cases had been seen, though nothing was fitted to them."}, "values": {"host_band_gap_eV": 3.87, "stable_charges": [1, 0], "transition_levels": [{"charges": "+1/0", "rests_on": "a hydrogen-like model with r²SCAN's band mass", "above_valence_band_eV": 3.78, "below_conduction_band_eV": 0.08, "kind": "shallow donor"}]}}, "DD-RSH-CAM": {"method": {"name": "DD-RSH-CAM supercell at one k-point, with the atoms relaxed from where r²SCAN left them after a search in PBEsol, and corrected for its size, with r²SCAN's changes of energy in a larger supercell of 160 atoms", "program": "Our DFT code, after the semilocal runs in VASP 6.6.1, with our own scripts for the search, the relaxations and the size correction", "known_error": "As it's run here, against 9 measured levels of interstitials (all in Si or Ge), this method was 0.23 eV off on average, or 20% of the gap (54% at worst), and mostly too high, where guessing mid-gap is 26% off. Any that it didn't find in the gap (2) count as at its edge. That missed our pass mark, since it lacked over a fifth of the levels. It gave no value for 1 more. The tests of the method as it's run here weren't blind: the calculation, and our rules for which values count, were refined after results on those cases had been seen, though nothing was fitted to them."}, "values": {"host_band_gap_eV": 5.73, "stable_charges": [1, 0], "transition_levels": [{"charges": "+1/0", "rests_on": "a hydrogen-like model with r²SCAN's band mass", "above_valence_band_eV": 5.65, "below_conduction_band_eV": 0.08, "kind": "shallow donor"}]}}}, "agreement": "The functionals r²SCAN, HSE06 and DD-RSH-CAM agree that this defect can turn positive (a donor level), and that it is stable at a charge of +1 and 0. A level counts here however deep it is, and needn't dope the crystal. The one level that can be compared is (+1/0): r²SCAN, HSE06 and DD-RSH-CAM make it shallow by the same hydrogen-like model, and differ by 1% of the gap. These results aren't independent: the hybrids start from r²SCAN's structures and spins, or from each other's, and try no other charge, and r²SCAN takes HSE06's band edges.", "formation_energy_from_the_elements_in_mid_gap": {"about": "The guest comes from its element at 0 K, and any atom that it replaces returns to its own, so no compound limits their chemical potentials. The Fermi level is in the middle of HSE06's gap, and each method has its own lowest charge there. The elements have r²SCAN's structures and magnetic orders in each method, but for weak moments and moves worth under 0.05 eV, and any change that r²SCAN found in a larger supercell is added in each. Unless it's noted otherwise, the r²SCAN and rev-vdW-DF2 values are VASP's, shifted by our DFT code's difference from it on single points in r²SCAN. The HSE06 value comes from the same code and supercells as its levels, with no dispersion forces. The rev-vdW-DF2 value comes from single points in VASP on r²SCAN's structures and spins, at each charge within 0.5 eV of the lowest in r²SCAN. HSE06's and rev-vdW-DF2's formation energies haven't been checked against measurements.", "r²SCAN": {"program": "VASP, shifted towards our DFT code", "charge": 1, "energy_eV": 0.18}, "HSE06": {"program": "our DFT code", "charge": 1, "energy_eV": 0.45, "by_charge_with_fermi_level_at_valence_band_top_eV": {"+1": -1.49}}, "rev-vdW-DF2": {"program": "VASP, shifted towards our DFT code", "charge": 1, "energy_eV": 0.37}, "agreement": {"on_the_sign": "they agree", "spread_eV": 0.27, "spread_as_percent_of_the_mean_size": 81}}, "explaining_quantities": {"about": "These are for the first supercell, and the charges that came out stable, except those whose energy is only an estimate. Each functional relaxes from the last one's structure, and stops once it's predicted to gain under 8 meV more (16 in r²SCAN, after its first step), so distances may be a few hundredths of an Å off its own minimum, or still the last one's. One k-point can split bonds that should be equal, by as much as 6% for a soft centre in a narrow gap, and so a splitting of that size doesn't show a real distortion. A guest's move off its site may be false too. Orbitals are Kohn–Sham ones at the supercell's one k-point, which misses the band edges, and count from that functional's own valence-band top with no correction for the cell's charge, so they aren't transition levels. The nearest atoms needn't all be bonded.", "host_band_edges_on_r²SCAN's_structure_with_the_mean_potentials_aligned": {"r²SCAN": {"valence_band_top_eV": 0.0, "conduction_band_bottom_eV": 2.66}, "HSE06": {"valence_band_top_eV": -0.92, "conduction_band_bottom_eV": 2.95}}, "host_static_permittivity_in_r²SCAN_principal_values": [6.5, 6.9, 7.7], "r²SCAN": {"moments_and_shares": "within VASP's atomic spheres", "by_charge": {"+1": {"nearest_atoms_Å": {"O": [2.17, 2.17, 2.17, 2.32, 2.32, 2.33], "Mg": [2.31, 2.63], "Zn": [2.34, 2.34, 2.63, 2.63]}, "largest_move_of_a_host_atom_Å": 0.26, "the_cell's_moment_μB": 0, "highest_filled_orbital": {"eV": -0.1, "percent_on_the_guest": 0}, "lowest_empty_orbital": {"eV": 3.41, "percent_on_the_guest": 1}}}}, "HSE06": {"moments_and_shares": "Hirshfeld's and Voronoi's, in our DFT code", "by_charge": {"+1": {"nearest_atoms_Å": {"O": [2.16, 2.16, 2.16, 2.32, 2.32, 2.33], "Mg": [2.32, 2.63], "Zn": [2.34, 2.34, 2.62, 2.62]}, "largest_move_of_a_host_atom_Å": 0.27, "the_cell's_moment_μB": 0, "highest_filled_orbital": {"eV": -0.09, "percent_on_the_guest": 0}, "lowest_empty_orbital": {"eV": 4.64, "percent_on_the_guest": 1}}}}, "DD-RSH-CAM": {"moments_and_shares": "Hirshfeld's and Voronoi's, in our DFT code", "by_charge": {"+1": {"nearest_atoms_Å": {"O": [2.15, 2.16, 2.16, 2.33, 2.33, 2.33], "Mg": [2.31, 2.62], "Zn": [2.31, 2.32, 2.63, 2.63]}, "largest_move_of_a_host_atom_Å": 0.25, "the_cell's_moment_μB": 0, "highest_filled_orbital": {"eV": -0.14, "percent_on_the_guest": 0}, "lowest_empty_orbital": {"eV": 6.53, "percent_on_the_guest": 1}}}}}, "structure": {"host": {"relaxed_in": "r²SCAN", "relaxed_by": "our DFT code", "cell": {"a": 3.265, "b": 5.614, "c": 5.153}, "sites": [["Mg", "2a", 0, 0.1706, 0], ["Zn", "2b", 0.5, 0.333, 0.5002], ["O", "2a", 0, 0.1638, 0.6163], ["O", "2b", 0.5, 0.3324, 0.1146]], "starting_structure": "an ordered model of a disordered alloy, made by putting other elements into a structure from the Materials Project or the Crystallography Open Database and relaxing it with the learned potential PET-OMat"}, "defect_in_r²SCAN": {"supercell_vectors_Å": [[-6.529, 5.614, 5.153], [-6.529, 5.614, -5.153], [-6.529, -5.614, 5.153]], "the_16_nearest_atoms_from_the_guest_by_charge_Å": {"+1": [["O", 0.0, 1.9, -1.05], ["O", 1.62, -0.96, -1.09], ["O", -1.62, -0.96, -1.09], ["Mg", 0.0, 2.07, 1.01], ["O", -1.59, 0.91, 1.43], ["O", 1.59, 0.91, 1.42], ["O", 0.0, -1.83, 1.44], ["Zn", -1.83, -1.05, 1.0], ["Zn", 1.83, -1.05, 1.0], ["Mg", 0.0, -1.94, -1.77], ["Zn", -1.69, 0.97, -1.76], ["Zn", 1.69, 0.97, -1.77], ["Mg", 0.0, -3.73, 0.87], ["Mg", -3.25, 1.84, 0.89], ["Mg", 3.25, 1.84, 0.89], ["Mg", 0.0, -1.85, 3.43]]}}}, "notes": {"on all the methods": ["Charges from +1 to −1 were calculated, in a supercell of 64 atoms whose images lie 10.0 Å apart. There, at one mean-value k-point, away from Γ, VASP relaxed 39 defect structures with PBEsol, and then, with r²SCAN, the best at each charge that the defect held. A relaxation stops, often at its first step in the second functional, once it is predicted to gain under 4 meV more in the first or 8 meV in the second (16 after its first step), and that gain is counted. One that runs out of steps may have up to 50 meV left. The size correction (after Kumagai and Oba) uses a static permittivity of 6.5 to 7.7 by axis. Of the structures in PBEsol, 24 began from random places, at a charge of +1. An earlier best structure at each such charge was also relaxed further in PBEsol, towards a tolerance of 0.2 meV. Where PBEsol left other forms near the best there, the lowest few were relaxed in r²SCAN too. That stage found no clearly lower state that is counted.", "Only its likeliest places and some random ones were calculated, so a lower one may have been missed.", "A guest that takes a host atom's site, and leaves that atom between the others, can count as this defect too, but the search often misses such forms. The values aren't compared with those of the two as separate defects, which may cost less.", "Only the nearest neighbours are listed, so longer bonds may be left out.", "Every value leaves out spin–orbit coupling, which in r²SCAN hardly changes the host's gap.", "The host was relaxed with its symmetry kept. On a coarser k-mesh that both codes took, VASP's gap with the supercell's PAW files differs from our DFT code's in HSE06 by −0.040 eV (−1.0%), and in DD-RSH-CAM by −0.059 eV (−1.0%). The conduction-band bottom is set by our DFT code's gap, so depths below it from VASP's cells would change by as much against VASP's own.", "DD-RSH-CAM's share of exact exchange comes from the electronic permittivity in r²SCAN, and wasn't made self-consistent. Fitted to the screening in the random-phase approximation on r²SCAN's bands, its inverse range is 1.39 Å⁻¹.", "The search can still miss a lower structure. In 91 settled defects of a random sample, twelve further random starting structures at each charge that they held lowered the least energy at some Fermi level by over 0.1 eV in 11, in r²SCAN's first supercell. The median of those falls was 0.4 eV (17% of the gap), and the largest 1.9 eV. Counting unstable charges too, 27 of 424 states fell by over 0.1 eV. This record's search had one more round than was tested there, and how often that still misses a structure wasn't measured.", "To scale any error here, 0.1 eV is 2.6% of this crystal's gap in HSE06. The tests and other runs of ours that the methods' notes cite mostly used earlier builds of the programs."], "on r²SCAN": ["Aligned by the mean electrostatic potential, HSE06's valence-band top lies 0.92 eV below r²SCAN's, and its conduction-band bottom 0.29 eV above r²SCAN's, whose gap is 2.66 eV with the supercell's settings. Unless it is said below, a deep level stays put while those edges move, so its depth changes by that edge's shift.", "With r²SCAN, VASP also relaxed the states that are stable or nearly so in a larger supercell, of 160 atoms whose images lie 13.1 Å apart, and corrected them likewise. That changed their energies by −0.01 eV at +1. The results include those changes, while the structures are the first cell's. Any other charge takes the change of the nearest one that was repeated. Counting from the valence-band top, the first cell alone gave (+1/0) shallow, about 0.084 eV from the conduction-band bottom by a hydrogen-like model.", "The level (+1/0) is shallow: no deeper state of its electron was found by a search that began in PBEsol, and a hydrogen-like model with a calculated band mass of 0.3 free-electron masses binds it by roughly 0.084 eV.", "At a charge of +1, it has 6 O at 2.17 to 2.33 Å, 2 Mg at 2.31 to 2.63 Å and 4 Zn at 2.34 to 2.63 Å.", "These energies put the crystal 51 meV per atom above its competing phases of other formulas, so it is taken as level with them, which narrows the chemical potentials' range or fixes them. From its element at 0 K, whatever else that would form, it costs 0.66 eV less.", "O₂ is taken as no richer than at 1000 K and 1 bar, and all else is at 0 K. With the Fermi level less than 1.10 eV above the valence-band top its energy is below zero, so it would form until it had pushed the Fermi level back. No growth is in equilibrium with so unstable a crystal. ", "HSE06 often makes so wide a gap too narrow, by a few tenths of an eV or, in the widest, by over 2 eV, so levels may lie further from one edge or both than is given, and one just inside the true gap may be missed. The edges' error also passes into the formation energies of charged states, and of those with a shallow or localised carrier.", "The chemical potentials rest on energies at 0 K in r²SCAN, by our DFT code, of the elements, the host and any competing phases, each relaxed within its symmetry and searched for lower magnetic states in small cells. Those phases were picked from lists of known and predicted crystals by earlier calculations and learned potentials' estimates, so one may have been missed. Unmeasured cells that seem to be only the host with a little of the guest weren't counted."], "on HSE06": ["Our DFT code then relaxed the perfect cell and two of the defect's structures in HSE06, on the same lattice. The perfect cell's atoms moved by up to 0.01 Å, which gained 0.00 eV, and the defect's structures were given the same moves beforehand. The valence-band top and the gap of 3.87 eV are HSE06's by our DFT code for the crystal's own cell, whose atoms were relaxed likewise, but on a k-mesh and with its symmetry kept. That hardly changed the gap.", "At each structure's end our DFT code searched for a lower electronic state, with the net spin free. The atoms were held in that search, so it can miss a state that is lower only once they have moved. For the states that count it found none more than 0.03 eV lower.", "With r²SCAN, VASP also relaxed the states that are stable or nearly so in a larger supercell, of 160 atoms whose images lie 13.1 Å apart, and corrected them likewise. That changed their energies by −0.01 eV at +1. HSE06 wasn't run in that cell, and its energies at those charges are given the same changes. Any other charge takes the change of the nearest one that was repeated.", "As the Fermi level rises through the gap, the defect's charge goes from +1 to 0. (+1/0) is shallow: no deeper state of its electron was found, and a hydrogen-like model with a calculated band mass of 0.3 free-electron masses binds it by roughly 0.084 eV. No negative state was found to be stable in the gap.", "Counting from the valence-band top, the study from r²SCAN's energies, in the same gap, has (+1/0) shallow, about 0.084 eV from the conduction-band bottom by a hydrogen-like model.", "At a charge of +1, it has 6 O at 2.16 to 2.33 Å, 2 Mg at 2.32 to 2.63 Å and 4 Zn at 2.34 to 2.62 Å.", "In HSE06 some of the charge is in a band at a charge of 0, so that state is left out.", "The defect's own relaxation in HSE06 gained 0.01 eV at +1.", "These further numbers aren't settled. A state at a charge of 0 isn't counted, since some of the charge is in a band. If it is counted, then by HSE06's own states, at +1 and 0, (+1/0) lies 0.38 eV inside the conduction band. The energy of so spread an electron depends on the cell. At its one k-point, the perfect crystal's lowest empty level lies 0.88 eV above the conduction-band bottom, and the electron gains up to 0.17 eV by exchange with itself.", "A shallow level's depth isn't the hybrid's own, since the model takes the mass and permittivity that the study in r²SCAN used. HSE06 often makes so wide a gap too narrow, by a few tenths of an eV or, in the widest, by over 2 eV, so levels may lie further from one edge or both than is given, and one just inside the true gap may be missed."], "on DD-RSH-CAM": ["Our DFT code then relaxed the perfect cell and two of the defect's structures in DD-RSH-CAM, on the same lattice. The perfect cell's atoms moved by up to 0.01 Å, which gained 0.01 eV, and the defect's structures were given the same moves beforehand. The valence-band top and the gap of 5.73 eV are DD-RSH-CAM's by our DFT code for the crystal's own cell, whose atoms were relaxed likewise, but on a k-mesh and with its symmetry kept. That widened the gap by 0.01 eV. DD-RSH-CAM's share of exact exchange falls from 100% at short range to 30% at long range, which is the inverse of the crystal's electronic permittivity, and is half way between at 0.3 Å.", "At each structure's end our DFT code searched for a lower electronic state, with the net spin free. The atoms were held in that search, so it can miss a state that is lower only once they have moved. For the states that count it found none more than 0.03 eV lower.", "With r²SCAN, VASP also relaxed the states that are stable or nearly so in a larger supercell, of 160 atoms whose images lie 13.1 Å apart, and corrected them likewise. That changed their energies by −0.01 eV at +1. DD-RSH-CAM wasn't run in that cell, and its energies at those charges are given the same changes. Any other charge takes the change of the nearest one that was repeated.", "As the Fermi level rises through the gap, the defect's charge goes from +1 to 0. (+1/0) is shallow: no deeper state of its electron was found, and a hydrogen-like model with a calculated band mass of 0.3 free-electron masses binds it by roughly 0.084 eV. No negative state was found to be stable in the gap.", "Counting from the valence-band top, the study from r²SCAN's energies, in HSE06's gap of 3.9 eV, has (+1/0) shallow, about 0.084 eV from the conduction-band bottom by a hydrogen-like model.", "At a charge of +1, it has 6 O at 2.15 to 2.33 Å, 2 Mg at 2.31 to 2.62 Å and 2 Zn at 2.31 Å.", "In DD-RSH-CAM some of the charge is in a band at a charge of 0, so that state is left out.", "The defect's own relaxation in DD-RSH-CAM gained 0.01 eV at +1.", "These further numbers aren't settled. A state at a charge of 0 isn't counted, since some of the charge is in a band. If it is counted, then by DD-RSH-CAM's own states, at +1 and 0, (+1/0) lies 0.03 eV below the conduction-band bottom. The energy of so spread an electron depends on the cell. At its one k-point, the perfect crystal's lowest empty level lies 0.90 eV above the conduction-band bottom, and the electron gains up to 0.57 eV by exchange with itself.", "A shallow level's depth isn't the hybrid's own, since the model takes the mass and permittivity that the study in r²SCAN used. In our tests on oxides of Zn, Cd or main-group metals, DD-RSH-CAM's gap was usually wider than the measured one, in nine of them by 0.7 eV on average. So this gap may be too wide, and levels may lie nearer one edge or both than is given."]}, "run_times": ["HSE06 single point, with a search for lower states, in our DFT code (64 atoms): 516 s on 8 vCPUs (Intel Xeon).", "HSE06 relaxation, with a search for lower states, in our DFT code, 3 runs (64 to 65 atoms): 140 to 548 s each on 8 vCPUs (AMD EPYC, Intel Xeon).", "HSE06 band edges of the host in our DFT code (8 atoms): 12 s on 16 vCPUs (AMD EPYC).", "HSE06 relaxation of the host's own cell in our DFT code (8 atoms): 16 s on 8 vCPUs (AMD EPYC).", "HSE06 band edges of the host in our DFT code (8 atoms): 24 s on 8 vCPUs (AMD EPYC).", "DD-RSH-CAM single point, with a search for lower states, in our DFT code (64 atoms): 851 s on 8 vCPUs (Intel Xeon).", "DD-RSH-CAM relaxation, with a search for lower states, in our DFT code, 3 runs (64 to 65 atoms): 447 to 597 s each on 8 vCPUs (AMD EPYC, Intel Xeon).", "DD-RSH-CAM band edges of the host in our DFT code (8 atoms): 14 s on 16 vCPUs (AMD EPYC).", "DD-RSH-CAM relaxation of the host's own cell in our DFT code (8 atoms): 81 s on 8 vCPUs (Intel Xeon).", "DD-RSH-CAM band edges of the host in our DFT code (8 atoms): 54 s on 8 vCPUs (Intel Xeon).", "HSE06 single point of a reference in our DFT code (1 atoms): 18 s on 8 vCPUs (AMD EPYC).", "r²SCAN single point, with a search for lower states, in our DFT code, 2 runs (64 to 65 atoms): 28 to 30 s each on 8 vCPUs (AMD EPYC).", "r²SCAN single point of a reference in our DFT code (1 atoms): 4 s on 8 vCPUs (AMD EPYC)."]}